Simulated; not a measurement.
{"formula": "Cu2ScInO4", "space_group": "P-3m1", "property": "point defect", "of": {"defect": "Cr on Sc's site"}, "method": {"name": "r²SCAN supercell at one k-point, searched from several starting structures in PBEsol, corrected for its size, and set against HSE06's band edges", "program": "VASP 6.6.1, with our DFT code for the band edges and the permittivity, and pydefect 0.10.1 for the correction", "known_error": "Twenty-nine levels of Ti to Cu, nearly all in tetrahedral semiconductors, were 0.2 eV from measured ones on average, but both in gaps of over 3.5 eV were 0.8 too high; formation energies were 0.5 eV off for Schottky and Frenkel pairs, nearly all in halides, and a like calculation of neutral oxygen vacancies was 0.8 eV off."}, "notes": ["Charges from +3 to −1 were calculated, in a supercell of 72 atoms whose images lie 9.8 Å apart. There, at one mean-value k-point, away from Γ, VASP relaxed 29 defect structures with PBEsol, and then, with r²SCAN, the best at each charge that the defect held. A relaxation stops, often at its first step in the second functional, once it is predicted to gain under 4 meV more in the first or 8 meV in the second, and that gain is counted. One that runs out of steps may have up to 50 meV left. The size correction (after Kumagai and Oba) uses a static permittivity of 7.3 to 12.2 by axis.", "Only the nearest neighbours are listed, so longer bonds may be left out.", "The remaining notes are on the crystal's structure and ground state.", "r²SCAN binds monovalent Cu in oxides too weakly against divalent Cu and the metal, by about 0.1 eV for each Cu atom in our test against measurement. So it makes Cu₂O unstable against CuO and Cu, though the real one is stable.", "r²SCAN puts Cu's and Ag's filled d levels too high, so such a compound's gap is typically 0.8 to 1.5 eV too narrow, and can close."], "caution": "Some of these results are doubtful; see the notes after them.", "values": {"stable_charges": null, "transition_levels": null, "formation_energy_with_fermi_level_at_valence_band_top_eV": null, "formation_energy_with_fermi_level_in_mid_gap_eV": null}, "structure": {"cell": {"a": 3.26, "c": 11.46}, "sites": [["Cu", "2d", "1/3", "2/3", 0.2455], ["Sc", "1a", 0, 0, 0], ["In", "1b", 0, 0, 0.5], ["O", "2d", "1/3", "2/3", 0.0871], ["O", "2d", "1/3", "2/3", 0.4056]], "relaxed_in": "r²SCAN", "starting_structure": "a calculated one from the Open Quantum Materials Database"}, "ground_state": {"method": "r²SCAN", "program": "our DFT code", "energy_above_hull_meV_per_atom": 19, "magnetic_order": "none"}, "notes_on_the_results": {"notes": ["The band edges are HSE06's, by our DFT code, 2.1 eV apart. Aligned by the mean electrostatic potential, HSE06's valence-band top lies 0.74 eV below r²SCAN's, and its conduction-band bottom 0.28 eV above r²SCAN's, whose gap is 1.09 eV with the supercell's settings. Unless it is said below, a deep level stays put while those edges move, so its depth changes by that edge's shift.", "The defect's levels aren't settled, since at a charge of +3 a run didn't finish or didn't settle.", "The study goes on without counting those runs of the defect, so none of the numbers below is settled. That leaves no calculated state at a charge of +3, though one there may be stable. It may lie far lower, so any formation energy below may be far too high, and any charge beyond those that were calculated is a guess. The states that are counted give no level in the gap.", "At a charge of 0, with three unpaired electrons and 98% of the atoms' spin on one Cr, it has 6 O at 2.04 Å, where Sc had 6 O at 2.13 Å.", "Formation energy, not settled: 0.33 eV with the Fermi level in mid-gap (0.33 eV at the valence-band top and 0.33 eV at the conduction-band bottom), under the conditions of growth that favour the defect most, with chemical potentials, counted from the elements at 0 K, of −3.96 eV for Cr and −7.33 eV for Sc, in equilibrium with elemental Cu, solid CuO from the Materials Project, solid Sc₂O₃ from the Materials Project and solid CuCrO₂ from the Materials Project. These energies put the crystal 19 meV per atom above its competing phases of other formulas, which is within the functional's error, so it is taken as level with them, which narrows the chemical potentials' range or fixes them.", "At a charge of +1 and −1 at least one starting structure didn't settle, or rearranged the whole cell, and is left out. Where Cr has a partly filled d or f shell, its levels are less sure, since r²SCAN misplaces such a shell."]}, "run_times": {"this_property": ["Our DFT code, r²SCAN single point (8 atoms, 98 k-points): 5 s on 4 vCPUs (Intel Xeon).", "Our DFT code, HSE06 single point with band energies (8 atoms, 192 k-points, bands at 4 k-points): 53 s on 16 vCPUs (Intel Xeon).", "Our DFT code, r²SCAN single point with band energies (8 atoms, 225 k-points, bands at 4 k-points): 4 s on 4 vCPUs (Intel Xeon).", "Our DFT code, r²SCAN DFPT Γ-point phonons, permittivity and Born charges with their ground state (8 atoms, 192 k-points, further k-points of its own for the field's response): 23 s on 16 vCPUs (AMD EPYC).", "pydefect, finite-size charge corrections, 23 runs: 2 to 3 s each on 4 vCPUs, summing to 57 s.", "Its runs, timed or not, include those on the perfect crystal, and any on an element, but not those behind its hull of competing phases."]}}